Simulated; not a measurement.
{"formula": "NpAl2", "space_group": "Fd-3m", "property": "relaxed structure and formation energy", "method": {"name": "r²SCAN", "program": "dft", "known_error": "On compounds of Pa to Cm in our tests, with or without rVV10, it missed over 50 measured formation enthalpies by 0.07 to 0.08 eV per atom and 147 volumes by 2.2% on average."}, "notes": ["A learned potential took the relaxation's first steps, and DFT finished it. No distortion of lower symmetry was looked for, except any that an order of spins or orbitals brings, so the crystal may be unstable against one.", "The values with spin–orbit coupling rest on a further run, with no atom moved and the spins started along c. All the others leave it out. With Pa to Cm we haven't tested the coupling's effect on the formation energy against measurement, and it can differ much between functionals and between programs.", "The hull is built from a list of measured and predicted phases of these elements, in the same method. Most of those were relaxed by a learned potential and then loosely by DFT, which in a few left the potential's cell as it was.", "In our tests the cohesive energies of Th to Cm missed by up to 1 eV per atom.", "The states at the Fermi level are averaged over about 0.1 eV.", "The formation energy is relative to α-Np and fcc Al.", "A partly filled 5f shell has several states in r²SCAN, and a calculation can end in one that is up to 0.1 eV per atom above the lowest, with another gap and another ranking of the magnetic orders. In our tests, r²SCAN's volumes for metals with moments on uranium, plutonium or americium ran from 6% too small to 15% too large.", "The moments on neptunium are the spins alone, without the orbital moment, which opposes the spin and is usually as large or larger. The real moments on neptunium, and their order, may be quite different, and in many such metals they vanish.", "Neptunium has no stable isotope, so this crystal is radioactive.", "DFT can miss strong correlation in the 5f bands of neptunium, so the real states at the Fermi level may be quite different.", "r²SCAN can give a metal moments that are too large, or that the real one lacks, and can choose the wrong order."], "caution": "Some of these results are doubtful; see the notes after them.", "structure": {"origin_choice": 2, "cell": {"a": 7.857}, "sites": [["Np", "8a", 0.125, 0.125, 0.125], ["Al", "16d", 0.5, 0.5, 0.5]], "relaxed_in": "r²SCAN", "before_relaxation": {"source": "a calculated one from the Materials Project", "space_group": "Fd-3m", "origin_choice": 2, "cell": {"a": 7.877}, "sites": [["Np", "8a", 0.125, 0.125, 0.125], ["Al", "16d", 0.5, 0.5, 0.5]]}}, "values": {"formation_energy_eV_per_atom": -0.439, "energy_above_hull_meV_per_atom": 0, "cohesive_energy_eV_per_atom": 4.29, "band_gap_eV": 0.0, "states_at_fermi_level_per_eV_per_atom": 0.56, "unenhanced_sommerfeld_coefficient_mJ_per_K2_per_mol_of_atoms": 1.31, "density_g_per_cm3": 7.97, "volume_Å3_per_atom": 20.21, "magnetic_order": "antiferromagnetic", "kind_of_order_is_decided_in_this_method": true, "net_moment_μB_per_formula_unit": 0.0, "formation_energy_with_spin_orbit_eV_per_atom": -0.409, "band_gap_with_spin_orbit_eV": 0.0, "states_at_fermi_level_with_spin_orbit_per_eV_per_atom": 0.62, "dimensions_of_bonding": 3, "is_polar": false, "nearest_neighbours_Å": {"Al–Al": 2.78, "Np–Al": 3.26}, "neighbours": {"Np": "12 Al at 3.26 Å and 4 Np at 3.40 Å", "Al": "6 Al at 2.78 Å and 6 Np at 3.26 Å [icosahedron]"}, "lowest_mixture_of_other_formulas": [{"formula": "NpAl3", "space_group": "P6_3/mmc", "share_of_atoms": 0.667, "formation_energy_eV_per_atom": -0.38, "structure_is_from": "the Materials Project"}, {"formula": "NpAl", "space_group": "Cmcm", "share_of_atoms": 0.333, "formation_energy_eV_per_atom": -0.272, "structure_is_by_analogy": true}], "energy_above_that_mixture_meV_per_atom": -95}, "measured": ["The measured magnetic order is ferromagnetic, on a polycrystal, at low temperature (quoted by Wilhelm et al., arXiv:1303.2496, 2013).", "The measured ordered moment of its Np atoms is 1.5 μB, by neutron diffraction, on a polycrystal (quoted by Wilhelm et al., arXiv:1303.2496, 2013). In Np the orbital moment opposes the spin and is often the larger, so the measured moment can't be compared with a calculated spin, and any nearness of the two is chance.", "The measured Curie temperature is 56 K, on a polycrystal (quoted by Wilhelm et al., arXiv:1303.2496, 2013).", "A real order can be non-collinear, or repeat over a longer distance than any of the few arrangements that are calculated.", "An ordered moment that is measured by neutrons includes the orbital part, and in an antiferromagnet is lowered by zero-point fluctuations of the spins, while a calculated one is the spin within a sphere.", "Measured: band gap 0 eV (MgCu2 type, metallic, no gap).", "Measured: density 8.189 g/cm³ (X-ray density).", "Measured: saturation moment per atom 0.4033 μB (bulk magnetization)."], "notes_on_the_results": {"notes": ["Another structure of this formula, one built by analogy with a form of UAl₂, in space group P6_3/mmc, lies 13 meV per atom above the crystal.", "Not all of this formula's structures in our list were calculated, and another may lie nearer to the crystal in energy than the one that is 13 meV per atom higher.", "The relaxed crystal is itself among the listed phases, one from the Materials Project, and the Materials Project or the COD lists a sample in its space group.", "In its magnetic order, a distortion shifts atoms by up to 0.04 Å, which is averaged out in the structure that is given."]}, "run_times": {"relaxation_and_ground_state": ["r²SCAN single point, 6 runs (6 atoms, spin-polarised): from 8 s (5×5×5 k-mesh) to 24 s (9×9×9 k-mesh) on 4 vCPUs (AMD EPYC), summing to 80 s.", "r²SCAN single point, 5 runs (12 atoms, spin-polarised): from 11 s (256 k-points, light settings) to 47 s (392 k-points) on 16 vCPUs (AMD EPYC), summing to 1.9 min.", "r²SCAN relaxation (6 atoms, 7×7×7 k-mesh, spin-polarised, 5 steps): 38 s on 4 vCPUs (AMD EPYC).", "r²SCAN relaxation, 2 runs (12 atoms, spin-polarised, 5 steps): 43 s (196 k-points) and 73 s (150 k-points) on 16 vCPUs (AMD EPYC).", "r²SCAN single point with band energies (12 atoms, 392 k-points, bands at 176 k-points, spin-polarised): 58 s on 16 vCPUs (AMD EPYC).", "r²SCAN single point with density of states (12 atoms, 72 k-points, 576-point k-mesh for the density of states, spin-polarised): 32 s on 16 vCPUs (Intel Xeon).", "r²SCAN+SOC single point with density of states (12 atoms, 72 k-points, 576-point k-mesh for the density of states): 4.3 min on 16 vCPUs (AMD EPYC).", "Together these used 2.7 vCPU-hours."]}}